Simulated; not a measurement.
{"formula": "Y8PdCu2", "space_group": "C2/m", "property": "orbital make-up of the electronic states", "method": {"name": "r²SCAN, with Löwdin's projections of the states", "program": "our DFT code", "known_error": "In our tests on 61 crystals, our DFT code and VASP agreed within 0.05 eV on a centre and 1 point on a share nine times in ten, but another choice of orbitals often changes a share by 10 to 60% of itself, and typically moves a centre by 0.1 eV, or by 0.3 for an early metal's d and 0.7 for a metal's p."}, "notes": ["Our DFT code projects the states on free atoms' orbitals, made orthogonal by Löwdin's method, and our own script averages over energy, so counts and shares are approximate.", "A shell's centre is the mean energy of the middle 80% of its filled states, over all its element's atoms, and its marks are the means around their 10% and 90% points. Its count includes its share of the bonds, so a formally empty shell has one too.", "Energies are from the Fermi level, and states are counted down to −12 eV, or −17 for Y 4d. A shell may have gaps between its marks, so its centre is a mean and needn't be a level. Weight in a distant band can pull a mark far out, and the centre too.", "Densities of states are of both spins, and are converged to about 5%, except beside narrow peaks and in dips. Those at the Fermi level are averaged over about 0.1 eV, so beside a steep edge they take in its tail.", "The rest of the states lies in shells that aren't named, such as most elements' outer s, or in no orbital, as between the atoms. Most metals' empty p shells aren't projected on, so their neighbours' counts and shares take in part of that weight.", "The d shell of Y is wide enough to take in part of the neighbours' states, so its weight in the filled states and at the Fermi level can be too high."], "caution": "The crystal's structure or ground state is in some doubt; see the notes after the results.", "values": {"filled_shells": {"Y 4d": {"electrons_per_atom": 2.1, "centre_eV": -1.33, "lower_mark_eV": -3.5, "upper_mark_eV": -0.2}, "Pd 4d": {"electrons_per_atom": 9.2, "centre_eV": -3.47, "lower_mark_eV": -3.7, "upper_mark_eV": -3.1}, "Cu 3d": {"electrons_per_atom": 9.6, "centre_eV": -3.25, "lower_mark_eV": -3.4, "upper_mark_eV": -3.1}}, "states_at_the_fermi_level_per_eV_per_atom": 0.84, "mean_states_per_eV_per_atom_in_ranges_from_the_fermi_level": {"−1.5 to 0 eV": 0.84, "−0.3 to 0 eV": 0.86, "0 to 0.3 eV": 0.77, "0 to 1.5 eV": 1.09}, "shares_at_the_fermi_level_percent": {"Y 4d": 77, "Pd 4d": 4, "Cu 3d": 2, "the rest": 18}, "states_at_the_fermi_level_per_eV_per_atom_of_its_element": {"Y 4d": 0.89, "Pd 4d": 0.33, "Cu 3d": 0.073}}, "structure": {"cell": {"a": 17.591, "b": 5.119, "c": 6.719, "beta": 107.23}, "sites": [["Y", "4i", 0.0908, 0, 0.4495], ["Y", "4i", 0.1711, 0, 0.9836], ["Y", "4i", 0.3007, 0, 0.6661], ["Y", "4i", 0.4656, 0, 0.2098], ["Pd", "2a", 0, 0, 0], ["Cu", "4i", 0.3179, 0, 0.2733]], "relaxed_in": "r²SCAN", "starting_structure": "a calculated one from the Alexandria database"}, "ground_state": {"method": "r²SCAN", "program": "our DFT code", "energy_above_hull_meV_per_atom": 48, "magnetic_order": "ferromagnetic"}, "notes_on_the_results": {"notes": ["Within 1.5 eV of the Fermi level the density of states, per eV and atom and averaged over about 0.1 eV, is highest (1.41) at +1.30 eV. Within 1.5 eV of the Fermi level it is lowest (0.38) at −1.45 eV.", "The remaining notes are on the crystal's structure and ground state.", "DFT often gives a metal weak moments that the real one lacks, so this one's may not be real."]}, "run_times": {"this_property": ["Our DFT code, r²SCAN single point with density of states (11 atoms, 294 k-points, 1,960-point k-mesh for the density of states, spin-polarised): 3.2 min on 16 vCPUs (AMD EPYC)."]}}